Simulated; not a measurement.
{"formula": "NiAmAtO6", "space_group": "P312", "property": "band gap", "method": {"name": "HSE06, without phonons or spin–orbit coupling", "program": "our DFT code", "known_error": "We have no test on such magnets, and in our tests on four magnetic dioxides of actinides HSE06 missed the measured gap by 0.3 eV on average."}, "notes": ["The least direct gap is taken within one spin.", "With americium this gap may depend on the code: in our one test, of its diiodide, VASP's was 0.4 eV narrower than our DFT code's.", "HSE06's band edges were sought on its k-mesh, at points where the ground state's bands lie at or near their edges, and where its own levels pointed to a narrower gap. So a place that symmetry doesn't fix is usually taken from those bands, and is only rough.", "HSE06 can hold up moments and open a false gap in a compound that is really a metal, as many with one d electron or a mixed valence are.", "HSE06 with spin–orbit coupling isn't set up here for magnets.", "Spin–orbit coupling, which is left out, splits a partly filled f shell, and may change this gap markedly.", "Coordinates of k are in the reciprocal axes of the conventional cell.", "The remaining notes are on the crystal's structure and ground state.", "Nearly all the compounds of Am and At from which the hull is built are copies of like elements' compounds, so a missing competing phase is likelier than usual.", "Spin–orbit coupling, left out unless a result names it, is strong in At. In our r²SCAN tests it raised four astatides' formation energies by 0.2 eV per At atom, lowered KAtF₄'s by as much, and narrowed the astatides' gaps by up to 0.9 eV.", "A partly filled 5f shell has several states in r²SCAN, and a calculation can end in one that is up to 0.1 eV per atom above the lowest, with another gap and another ranking of the magnetic orders. In our tests against measurement, r²SCAN bound trivalent americium too weakly, by about 0.8 eV for each Am atom, and tetravalent by 0.4. So it can make americium divalent where it really isn't.", "The ground state's moments on americium are the spins alone, without the orbital moments that spin–orbit coupling brings. In trivalent americium, the usual kind, the orbital moment cancels the spin, so americium may really have no moment.", "r²SCAN puts the filled 5f levels of americium too high and the empty ones too low, which can close a gap, and then makes its magnetic order unreliable.", "The ground state's two gaps alone don't show whether spin–orbit coupling has inverted the bands.", "r²SCAN+U can choose the wrong magnetic order, or give one to a crystal that really has none."], "caution": "The crystal's structure or ground state is in some doubt; see the notes after the results.", "values": {"band_gap_eV": 0.39, "gap_type": "indirect", "valence_top_at": "near k = (0.66, −0.33, 0.38)", "conduction_bottom_at": "near k = (0.33, 0.33, 0.26)", "least_direct_gap_eV": 0.72, "least_direct_gap_at": "L", "band_gap_with_spin_orbit_eV": null, "sizes_of_the_largest_moments_within_atomic_spheres_μB": {"Am": 4.4, "Ni": 1.64, "O": 0.11}}, "structure": {"cell": {"a": 5.299, "c": 4.825}, "sites": [["Ni", "1a", 0, 0, 0], ["Am", "1d", "1/3", "2/3", 0.5], ["At", "1e", "2/3", "1/3", 0], ["O", "6l", 0.3226, -0.0023, 0.7621]], "relaxed_in": "r²SCAN+U (U = 2.4 eV on Ni)", "starting_structure": "a guess, made by putting other elements into another crystal's structure, with its cell estimated from like compounds, by learned potentials and a fit to DFT's volumes"}, "ground_state": {"method": "r²SCAN+U", "program": "our DFT code", "energy_above_hull_meV_per_atom": 99, "band_gap_eV": 0.0, "band_gap_with_spin_orbit_eV": 0.09, "magnetic_order": "ferromagnetic"}, "notes_on_the_results": {"notes": ["Both edges belong to the majority spin.", "The remaining notes are on the crystal's structure and ground state.", "The crystal comes out as a metal with its U, which suits insulators: a U favours moments, and an order of charges or orbitals that would open a gap can be missed."]}, "run_times": {"this_property": ["Our DFT code, HSE06 single point with band energies, 3 runs (9 atoms, 150 k-points, bands at 6 k-points, spin-polarised): 4.6 to 12 min each on 16 vCPUs, summing to 26 min.", "Our DFT code, PBEsol+U single point, 6 runs (9 atoms, 3×3×3 k-mesh, spin-polarised): 17 to 24 s each on 4 vCPUs (Intel Xeon), summing to 2.1 min.", "Our DFT code, PBEsol+U search for the lowest filling of the orbitals (9 atoms, 3×3×3 k-mesh, spin-polarised, light settings): 2.5 min on 4 vCPUs (Intel Xeon).", "Together these used 7.2 vCPU-hours."]}}